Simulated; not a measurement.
{"formula": "Y2ScCrS6", "space_group": "P2_1/c", "property": "band gap and magnetic moments under pressure", "method": {"name": "r²SCAN, from cells of slightly less and more volume with the shape and atoms relaxed, at 0 K", "program": "dft", "known_error": "In our tests of r²SCAN on nine mostly stiff crystals without moments, the gap's dE/d ln V was on average 1.0 eV from the measured one and its dE/dP 7 meV per GPa, though a soft crystal's error per GPa can be many times that, and those tests say nothing of a magnet's slopes."}, "notes": ["The remaining notes are on the crystal's structure and ground state.", "r²SCAN can choose the wrong magnetic order, or give one to a crystal that really has none."], "caution": "Some of these results are doubtful; see the notes after them.", "values": {"gap_slope_with_pressure_meV_per_GPa": -1.7, "gap_slope_with_log_volume_eV": 0.14, "least_direct_gap_slope_with_log_volume_eV": 0.14, "log_moment_slope_with_log_volume": 0.29, "hydrostatic_bulk_modulus_GPa": 84.5}, "structure": {"cell": {"a": 6.299, "b": 6.89, "c": 11.112, "beta": 123.37}, "sites": [["Y", "4e", 0.2931, 0.1009, 0.7538], ["Sc", "2a", 0, 0, 0], ["Cr", "2d", 0.5, 0, 0.5], ["S", "4e", 0.1251, 0.0384, 0.2591], ["S", "4e", 0.2491, 0.6801, 0.0642], ["S", "4e", 0.3929, 0.1928, 0.0634]], "relaxed_in": "r²SCAN", "starting_structure": "a calculated one from the Alexandria database"}, "ground_state": {"method": "r²SCAN", "program": "dft", "energy_above_hull_meV_per_atom": 18, "band_gap_eV": 1.49, "magnetic_order": "antiferromagnetic"}, "notes_on_the_results": {"notes": ["With 2% less and more volume (steps of 0.02 in ln V), and the shape and atoms relaxed, in the same magnetic order, the pressure changes by +1.76 and −1.62 GPa, which is a bulk modulus of 84.5 GPa. Each 1% of volume changes a by 0.43%, b by 0.18% and c by 0.40%, and the angles too.", "The r²SCAN gap changes by −7 meV when squeezed and by −1 meV when stretched, so dE/d ln V is 0.14 eV and dE/dP is −1.7 meV per GPa. The two sides differ, so that slope is rough.", "The gap stays direct, so the least direct gap has nearly the same slope.", "The integral of the spin density's size, which is 0.35 μB per atom, changes by −0.56% when squeezed and by +0.59% when stretched, so d ln m/d ln V is 0.29.", "A slope of under 1 eV in the volume is within the method's error, so even its sign is unsure.", "The remaining notes are on the crystal's structure and ground state.", "Without a U, the gap in r²SCAN of a compound with moments on an open d shell can be several times too narrow."]}, "run_times": {"this_property": ["r²SCAN relaxation in a fixed cell, 9 runs (40 atoms, 48 k-points, spin-polarised): from 42 s (1 step) to 99 s (4 steps) on 16 vCPUs (AMD EPYC), summing to 11 min.", "r²SCAN single point with band energies, 3 runs (40 atoms, 48 k-points, bands at 26 k-points, spin-polarised): 60 to 75 s each on 16 vCPUs (AMD EPYC), summing to 3.4 min.", "Together these used 3.8 vCPU-hours."]}}